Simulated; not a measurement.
{"formula": "Mg(NH3)2Cl2", "space_group": "C2/m", "property": "point defect", "of": {"defect": "Mn on Mg's site"}, "method": {"name": "r²SCAN+rVV10 supercell at one k-point, searched from several starting structures in PBEsol, corrected for its size, and set against HSE06's band edges", "program": "VASP 6.6.1, with our DFT code for the band edges and the permittivity, and pydefect 0.10.1 for the correction", "known_error": "Twenty-nine levels of Ti to Cu, nearly all in tetrahedral semiconductors, were 0.2 eV from measured ones on average, but both in gaps of over 3.5 eV were 0.8 too high; formation energies were 0.5 eV off for Schottky and Frenkel pairs, nearly all in halides, and a like calculation of neutral oxygen vacancies was 0.8 eV off."}, "notes": ["Charges from +3 to −3 were calculated, in a supercell of 88 atoms whose images lie 10.9 Å apart. There, at one mean-value k-point, away from Γ, VASP relaxed 44 defect structures with PBEsol, and then, with r²SCAN+rVV10, the best at each charge that the defect held. A relaxation stops, often at its first step in the second functional, once it is predicted to gain under 4 meV more in the first or 8 meV in the second, and that gain is counted. One that runs out of steps may have up to 50 meV left. The size correction (after Kumagai and Oba) uses a static permittivity of 4.0 to 5.5 by axis.", "The remaining notes are on the crystal's structure and ground state.", "The gap in r²SCAN+rVV10 is typically 20 to 30% too narrow, by our tests."], "caution": "Some of these results are doubtful; see the notes after them.", "structure": {"cell": {"a": 8.066, "b": 8.049, "c": 3.724, "beta": 90.97}, "sites": [["Mg", "2a", 0, 0, 0], ["N", "4i", 0.2654, 0, 0.0079], ["H", "4i", 0.316, 0, 0.7599], ["H", "8j", 0.1851, 0.3989, 0.8645], ["Cl", "4h", 0, 0.2162, 0.5]], "relaxed_in": "r²SCAN+rVV10", "starting_structure": "a calculated one from the Materials Project"}, "values": {"host_band_gap_eV": 6.37, "stable_charges": [2, 1, 0], "transition_levels": [{"charges": "+2/+1", "above_valence_band_eV": 0.17, "below_conduction_band_eV": 6.2}, {"charges": "+1/0", "above_valence_band_eV": 1.91, "below_conduction_band_eV": 4.46}], "formation_energy_with_fermi_level_at_valence_band_top_eV": {"+2": -1.97, "+1": -1.79, "0": 0.12, "-1": 6.8}, "formation_energy_with_fermi_level_in_mid_gap_eV": 0.12, "growth_for_these_energies": {"chemical_potentials_from_elements_at_0_K_eV": {"Mn": -0.38, "Mg": -2.06}, "in_equilibrium_with": ["N₂ gas at 1000 K and 1 bar", "solid MgCl₂ from the Materials Project", "solid MnCl₂ from the Materials Project"]}, "unpaired_electrons": {"+2": 3, "+1": 4, "0": 5}, "capture_of_a_carrier": {"charge_before": 1, "captures": "electron", "zero_phonon_line_eV": 4.46, "relaxation_energy_eV": 1.1, "mean_phonon_energy_meV": 58, "huang_rhys_factor": 19.0, "classical_barrier_to_nonradiative_capture_eV": 2.57, "emission_peak_if_radiative_eV": 3.36, "emission_width_at_300_K_eV": 0.66}}, "ground_state": {"method": "r²SCAN+rVV10", "program": "our DFT code", "energy_above_hull_meV_per_atom": 0, "magnetic_order": "none"}, "notes_on_the_results": {"notes": ["The perfect crystal gains by a distortion that a defect or a carrier set off in another calculation, so it is probably unstable at 0 K, and these numbers are for the undistorted form.", "Aligned by the mean electrostatic potential, HSE06's valence-band top lies 0.62 eV below r²SCAN+rVV10's, and its conduction-band bottom 0.26 eV above r²SCAN+rVV10's, whose gap is 5.49 eV with the supercell's settings. Unless it is said below, a deep level stays put while those edges move, so its depth changes by that edge's shift.", "No negative state was found to be stable in the gap (though the crossing (0/−1) lies only 0.31 eV inside the conduction band).", "At a charge of +2, with three unpaired electrons and 94% of the atoms' spin on one Mn, it has 2 N at 2.04 Å and 4 Cl at 2.26 Å, where Mg had 2 N at 2.14 Å and 4 Cl at 2.55 Å. At a charge of +1, with four unpaired electrons and 93% of the atoms' spin on one Mn, it has 2 N at 2.03 Å and 4 Cl at 2.41 to 2.44 Å, where Mg had 2 N at 2.14 Å and 4 Cl at 2.55 Å. At a charge of 0, with five unpaired electrons and 97% of the atoms' spin on one Mn, it has 2 N at 2.18 Å and 4 Cl at 2.58 Å, where Mg had 2 N at 2.14 Å and 4 Cl at 2.55 Å.", "By these energies the crystal can't form from Cl₂, H₂ and N₂ at 1000 K and 1 bar (−1.20 eV for Cl, −0.71 eV for H and −1.03 eV for N), so the growth that needs the least of those gases is taken, whether or not it is the best.", "At a charge of +1 the defect can capture an electron from the conduction-band bottom, which frees 4.46 eV. The atoms then move, by 3.7 amu^½ Å in mass-weighted distance, and give 1.10 eV to phonons, so the emission peaks at 3.36 eV. Of that relaxation, 0.34 eV is the correction for the cell's size, mostly for the ions' polarisation beyond it. The motion and its forces are only those within the cell. By the forces that set off that motion, the phonons' mean energy is 58 meV, and so the Huang–Rhys factor is 19. That makes the band 0.59 eV wide at half its height in the cold, and 0.66 eV at 300 K. The two states' parabolas cross 2.6 eV up, which is the classical barrier to capture without light. Any error in HSE06's gap passes into these energies. Stiff modes rule the phonons' mean energy, so the Huang–Rhys factor is a lower bound. This isn't the light of a transition within Mn's own d or f shells, which wasn't calculated. In our tests in GaN, this method's emission peaks were 0.15 to 0.9 eV too low.", "At a charge of −2 at least one starting structure didn't settle, or rearranged the whole cell, and is left out. Where Mn has a partly filled d or f shell, its levels are less sure, since r²SCAN misplaces such a shell. That near the valence-band top, and at so high a charge, (+2/+1) may not lie in the gap at all, given the error of the correction for the cell's size.", "With the Fermi level at the valence-band top, the formation energy is 2.02 eV at a charge of +3. By these runs that charge is never stable, and in a larger cell the defect may not keep it.", "Elemental Mn is taken as antiferromagnetic, body-centred cubic δ-Mn. That came out below α-Mn, the real form at room temperature, in the collinear magnetic orders that we calculated. With the Fermi level less than 1.79 eV above the valence-band top its energy is below zero, so it would form until it had pushed the Fermi level back.", "The size correction reaches 1.7 eV, so the energy at a charge of +2 is less sure. The level (+2/+1) lies inside r²SCAN's own valence band, and would leave the gap if it moved with that edge to HSE06's. Only the nearest neighbours are listed, so longer bonds may be left out. HSE06 often makes so wide a gap too narrow, by a few tenths of an eV or, in the widest, by over 2 eV, so levels may lie further from one edge or both than is given, and one just inside the true gap may be missed. The edges' error also passes into the formation energies of charged states, and of those with a shallow or localised carrier.", "The remaining notes are on the crystal's structure and ground state.", "The crystal's relaxation began in space group C2 with 11 atoms in the primitive cell, and ended within 0.03 Å of the higher symmetry of space group C2/m."]}, "run_times": {"this_property": ["Our DFT code, r²SCAN single point, 2 runs (11 atoms): 6 s (72 k-points) and 12 s (320 k-points) on 4 vCPUs (Intel Xeon).", "Our DFT code, r²SCAN single point with band energies, 3 runs (11 atoms): from 7 s (72 k-points, bands at 5 k-points) to 11 s (72 k-points, bands at 151 k-points) on 4 vCPUs (Intel Xeon), summing to 27 s.", "Our DFT code, HSE06 single point (11 atoms, 54 k-points): 15 s on 16 vCPUs (Intel Xeon).", "Our DFT code, r²SCAN DFPT Γ-point phonons, permittivity and Born charges with their ground state (11 atoms, 72 k-points, further k-points of its own for the field's response): 19 s on 16 vCPUs (Intel Xeon).", "pydefect, finite-size charge corrections, 48 runs: 2 to 5 s each on 4 vCPUs, summing to 2.1 min.", "Its runs, timed or not, include those on the perfect crystal, and any on an element, but not those behind its hull of competing phases."]}}